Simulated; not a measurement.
{"formula": "B2CS", "space_group": "I-42d", "property": "point defect", "of": {"defect": "C vacancy"}, "method": {"name": "r²SCAN supercell at one k-point, searched from several starting structures in PBEsol, corrected for its size, and set against HSE06's band edges", "program": "VASP 6.6.1, with our DFT code for the band edges and the permittivity, and pydefect 0.10.1 for the correction", "known_error": "Seven anion vacancies' levels were 0.6 eV from measured ones on average; formation energies were 0.5 eV off for Schottky and Frenkel pairs, nearly all in halides, and a like calculation of neutral oxygen vacancies was 0.8 eV off."}, "notes": ["Charges from +4 to −2 were calculated, in a supercell of 96 atoms whose images lie 9.7 Å apart. There, at one mean-value k-point, away from Γ, VASP relaxed 18 defect structures with PBEsol, and then, with r²SCAN, the best at each charge that the defect held. A relaxation stops, often at its first step in the second functional, once it is predicted to gain under 4 meV more in the first or 8 meV in the second, and that gain is counted. One that runs out of steps may have up to 50 meV left. The size correction (after Kumagai and Oba) uses a static permittivity of 8.2 to 9.3 by axis.", "The remaining notes are on the crystal's structure and ground state.", "The gap in r²SCAN is typically 20 to 30% too narrow, by our tests."], "caution": "Some of these results are doubtful; see the notes after them.", "structure": {"cell": {"a": 4.149, "c": 8.201}, "sites": [["B", "8d", 0.1853, 0.25, 0.125], ["C", "4a", 0, 0, 0], ["S", "4b", 0, 0, 0.5]], "relaxed_in": "r²SCAN", "starting_structure": "a calculated one from the Alexandria database"}, "values": {"host_band_gap_eV": 2.22, "stable_charges": [2, 0, -1, -2], "further_charges_may_be_stable": true, "transition_levels": [{"charges": "+2/0", "above_valence_band_eV": 1.03, "below_conduction_band_eV": 1.19}, {"charges": "0/-1", "above_valence_band_eV": 1.85, "below_conduction_band_eV": 0.37}, {"charges": "-1/-2", "above_valence_band_eV": 2.22, "below_conduction_band_eV": 0.0}], "formation_energy_with_fermi_level_at_valence_band_top_eV": {"+2": 2.98, "+1": 4.13, "0": 5.05, "-1": 6.9, "-2": 9.12}, "formation_energy_with_fermi_level_in_mid_gap_eV": 5.05, "growth_for_these_energies": {"favours_the_defect": "most", "chemical_potentials_from_elements_at_0_K_eV": {"C": 0.0}, "in_equilibrium_with": ["the phases into which the crystal would decompose, in its place", "elemental C"]}, "unpaired_electrons": {"+2": 0, "0": 0, "-1": 1, "-2": 0}, "capture_of_a_carrier": {"charge_before": 1, "captures": "hole", "zero_phonon_line_eV": 1.14, "relaxation_energy_eV": 0.36, "mean_phonon_energy_meV": 68, "huang_rhys_factor": 5.3, "classical_barrier_to_nonradiative_capture_eV": 0.42, "emission_peak_if_radiative_eV": 0.78, "emission_width_at_300_K_eV": 0.4}}, "ground_state": {"method": "r²SCAN", "program": "our DFT code", "energy_above_hull_meV_per_atom": 75, "magnetic_order": "none"}, "notes_on_the_results": {"notes": ["Aligned by the mean electrostatic potential, HSE06's valence-band top lies 0.47 eV below r²SCAN's, and its conduction-band bottom 0.12 eV above r²SCAN's, whose gap is 1.63 eV with the supercell's settings. Unless it is said below, a deep level stays put while those edges move, so its depth changes by that edge's shift.", "The level (+2/0) takes more than one electron at once (negative U), and there the charge +1 lies 0.11 eV higher.", "At a charge of +2, its 4 nearest B (at first 1.65 Å away) move about 0.25 Å outwards. At a charge of 0, its 4 nearest B (at first 1.65 Å away) move by under 0.05 Å on average. At a charge of −1, with one unpaired electron and 56% of the atoms' spin on four B, its 4 nearest B (at first 1.65 Å away) move about 0.05 Å inwards. At a charge of −2, its 4 nearest B (at first 1.65 Å away) move about 0.05 Å inwards.", "These energies put the crystal 75 meV per atom above its competing phases of other formulas, so it is taken as level with them, which narrows the chemical potentials' range or fixes them.", "At a charge of +1 the defect can capture a hole from the valence-band top, which frees 1.14 eV. The atoms then move, by 1.1 amu^½ Å in mass-weighted distance, and give 0.36 eV to phonons, so the emission peaks at 0.78 eV. Of that relaxation, 0.08 eV is the correction for the cell's size, mostly for the ions' polarisation beyond it. The motion and its forces are only those within the cell. By the forces that set off that motion, the phonons' mean energy is 68 meV, and so the Huang–Rhys factor is 5.3. That makes the band 0.37 eV wide at half its height in the cold, and 0.40 eV at 300 K. The two states' parabolas cross 0.42 eV up, which is the classical barrier to capture without light. Any error in HSE06's gap passes into these energies. This capture is at the level (+2/+1), 1.14 eV above the valence-band top and 1.08 eV below the conduction-band bottom. That isn't among the levels above, since the state at a charge of +1 misses being stable by 0.11 eV where it comes nearest. In that state, with one unpaired electron and 69% of the atoms' spin on four B, its 4 nearest B (at first 1.65 Å away) move about 0.2 Å outwards. Stiff modes rule the phonons' mean energy, so the Huang–Rhys factor is a lower bound. In our tests in GaN, this method's emission peaks were 0.15 to 0.9 eV too low.", "That near the conduction-band bottom, and at so high a charge, (−1/−2) may not lie in the gap at all, given the error of the correction for the cell's size.", "With the Fermi level at the valence-band top, S on C's site and a distant vacancy of S together cost 0.9 eV less, so there this vacancy may turn into such a pair.", "These numbers aren't settled, and are only for information. With the Fermi level at the valence-band top, the formation energy came out at 5.90 eV at a charge of +4 and 4.31 eV at +3.", "No growth is in equilibrium with so unstable a crystal. Its own atoms' chemical potentials are on average 0.07 eV higher than those that are used, and one element's may be many times that, which would shift the formation energies, but not the levels.", "The level (−1/−2) lies inside r²SCAN's own conduction band, and would leave the gap if it moved with that edge to HSE06's."]}, "run_times": {"this_property": ["Our DFT code, r²SCAN single point (8 atoms, 128 k-points): 4 s on 4 vCPUs (Intel Xeon).", "Our DFT code, HSE06 single point with band energies (8 atoms, 147 k-points, bands at 1 k-point): 2.6 min on 16 vCPUs (Intel Xeon).", "Our DFT code, r²SCAN single point with band energies (8 atoms, 245 k-points, bands at 4 k-points): 5 s on 4 vCPUs (Intel Xeon).", "Our DFT code, r²SCAN DFPT Γ-point phonons, permittivity and Born charges with their ground state (8 atoms, 200 k-points, 11×11×11 k-mesh for the density and further k-points of its own for the field's response): 18 s on 16 vCPUs (AMD EPYC).", "pydefect, finite-size charge corrections, 23 runs: 2 to 5 s each on 4 vCPUs (AMD EPYC), summing to 64 s.", "Its runs, timed or not, include those on the perfect crystal, and any on an element, but not those behind its hull of competing phases."]}}